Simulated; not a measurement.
{"formula": "Ag2AuPSe4", "space_group": "I-4", "property": "spin–orbit splittings at the band edges", "method": {"name": "r²SCAN with spin–orbit coupling", "program": "dft", "known_error": "In our tests on 11 semiconductors with no atom heavier than tellurium, r²SCAN's split-off energies were typically 5% under the measured ones (in Carrier and Wei, arXiv:cond-mat/0403409), while its gaps are usually too narrow, and its spin splittings have had only one test against measurement (Sakano et al., arXiv:1205.3005)."}, "notes": ["The bands, and so the gap, were made self-consistent with spin–orbit coupling, with no atom moved.", "Coordinates of k are in the reciprocal axes of the conventional cell.", "The remaining notes are on the crystal's structure and ground state.", "r²SCAN+rVV10 puts Cu's and Ag's filled d levels too high, so such a compound's gap is typically 0.6 to 1.1 eV too narrow, and can close."], "caution": "Some of these results are doubtful; see the notes after them.", "values": {"r²SCAN_gap_without_the_coupling_eV": 0.27, "r²SCAN_gap_with_the_coupling_eV": 0.22, "valence_top_at": "near k = (0.02, 0.59, 0.01)", "conduction_bottom_at": "near k = (0.01, 0, 0.01)", "valence_spin_splitting_meV": 97, "conduction_spin_splitting_meV": 9, "conduction_spin_splitting_coefficient_α_eV_Å": 0.86}, "structure": {"cell": {"a": 5.935, "c": 11.111}, "sites": [["Ag", "2a", 0, 0, 0], ["Ag", "2c", 0, 0.5, 0.25], ["Au", "2b", 0, 0, 0.5], ["P", "2d", 0, 0.5, 0.75], ["Se", "8g", 0.2172, 0.2775, 0.6348]], "relaxed_in": "r²SCAN+rVV10", "starting_structure": "a calculated one from the Alexandria database"}, "ground_state": {"method": "r²SCAN+rVV10", "program": "dft", "energy_above_hull_meV_per_atom": 106, "magnetic_order": "none"}, "notes_on_the_results": {"notes": ["r²SCAN's gap with the coupling, 0.22 eV, is well under HSE06's with spin–orbit coupling, 0.77, which can make the spin splittings many times too large.", "Without the coupling, the valence edge at Γ has three levels within 224 meV. With it, the second pair of levels there lies 23 meV lower than the first, and the third 260 meV lower. The closest fit to one threefold level has a split-off energy of 51 meV. That doesn't count as a value, since the fit misses one of the levels by 14 meV.", "Without the coupling, the conduction edge isn't a threefold level that lies clear of the other bands, so it gets no split-off energy.", "Spins at the valence edge: the band's two branches lie 97 meV apart. The edge is a valley away from the k-points at which time reversal makes them meet, so it has no linear coefficient. Of such points the band comes nearest to the edge at Γ, 14 meV lower, near which its branches part by 2αk, with α of 0.72 eV Å across [0 0 1] and next to nothing along it.", "Spins at the conduction edge: the band's two branches lie 9.3 meV apart. The edge lies 0.006 Å⁻¹ from Γ, where time reversal makes them meet, and 1.4 meV lower than the band there. Near Γ they part by 2αk, with a linear coefficient α of 0.86 eV Å across [0 0 1] and next to nothing along it. The spins turn the opposite way to k as k goes round the point, in Dresselhaus's pattern. Their component along any one axis makes up at most 50% of their squared length, with each direction of k weighted by its splitting squared. Rashba's pattern makes up 0% of the spins' squared length, with the same weights."]}, "run_times": {"this_property": ["r²SCAN single point, 2 runs (8 atoms): 9 s (4×4×4 k-mesh) and 19 s (200 k-points) on 4 vCPUs (AMD EPYC).", "r²SCAN single point with band energies, 2 runs (8 atoms, 128 k-points): 20 s (bands at 33 k-points) and 32 s (bands at 97 k-points) on 4 vCPUs (AMD EPYC).", "r²SCAN+SOC single point with band energies (8 atoms, 75 k-points, with a search for the band edges over many further k-points): 38 s on 16 vCPUs (AMD EPYC).", "Together these used 15 vCPU-minutes."]}}